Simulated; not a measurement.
{"formula": "Zr2PTe", "space_group": "R3m", "property": "plasma frequency and Fermi velocity", "method": {"name": "r²SCAN", "program": "The DFT code and BoltzTraP2 26.3.1", "known_error": "In our tests on 28 metals, its plasma frequencies missed the measured ones by 13% in the median and were mostly too high, most of all in the magnets Fe and FeSn, at 1.7 and 2.6 times the measured."}, "notes": ["BoltzTraP2 interpolated the bands from 290 irreducible k-points. The sums over the Fermi surface are at 300 K, without spin–orbit coupling. The plasma frequency is Drude's, unscreened. All electrons are taken to have one mean free path λ, which isn't calculated. Correlations that make electrons heavier are left out."], "caution": "The crystal's structure or ground state is in some doubt; see the notes after the results.", "values": {"plasma_frequency_eV": 4.53, "rms_fermi_velocity_1e5_m_per_s": 5.73, "resistivity_times_mean_free_path_1e-16_ohm_m2": 14.1, "lowest_plasma_frequency_eV": 4.51, "highest_plasma_frequency_eV": 4.57, "resistivity_times_mean_free_path_along_best_axis_1e-16_ohm_m2": 13.3, "resistivity_times_mean_free_path_along_worst_axis_1e-16_ohm_m2": 14.6}, "structure": {"cell": {"a": 3.827, "c": 20.384}, "sites": [["Zr", "3a", 0, 0, 0], ["Zr", "3a", 0, 0, 0.2012], ["P", "3a", 0, 0, 0.6002], ["Te", "3a", 0, 0, 0.7691]], "relaxed_in": "r²SCAN", "starting_structure": "a calculated one from the Alexandria database"}, "ground_state": {"method": "r²SCAN", "program": "dft", "energy_above_hull_meV_per_atom": 76, "magnetic_order": "none"}, "notes_on_the_results": {"notes": ["The plasma frequency is 4.51 eV in the ab plane and 4.57 along c, with a root mean square of 4.53. On their own k-mesh, these sums have 0.51 states per eV and atom at the Fermi level.", "The resistivity times λ is 14.6 × 10⁻¹⁶ Ω m² in the ab plane and 13.3 along c, with a harmonic mean of 14.1.", "The remaining notes are on the crystal's structure and ground state.", "The crystal lies 76 meV per atom above another structure of this formula, one built by analogy with a form of Zr₂CS, in space group P6_3/mmc."]}, "run_times": {"this_property": ["r²SCAN single point with band energies, 3 runs (4 atoms, 500 k-points): from 12 s (bands at 98 k-points) to 18 s (bands at 320 k-points) on 4 vCPUs (AMD EPYC), summing to 47 s.", "BoltzTraP2, band interpolation and Boltzmann transport, 2 runs (4 atoms, 4 bands): 5 s (290 irreducible k-points) and 6 s (98 irreducible k-points) on 4 vCPUs (AMD EPYC).", "Together these used 3.9 vCPU-minutes."]}}